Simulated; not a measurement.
{"formula": "Sc3Mg2Pd3", "space_group": "Immm", "property": "orbital make-up of the electronic states", "method": {"name": "r²SCAN, with Löwdin's projections of the states", "program": "our DFT code", "known_error": "In our tests on 61 crystals, our DFT code and VASP agreed within 0.05 eV on a centre and 1 point on a share nine times in ten, but another choice of orbitals often changes a share by 10 to 60% of itself, and typically moves a centre by 0.1 eV, or by 0.3 for an early metal's d and 0.7 for a metal's p."}, "notes": ["Our DFT code projects the states on free atoms' orbitals, made orthogonal by Löwdin's method, and our own script averages over energy, so counts and shares are approximate.", "A shell's centre is the mean energy of the middle 80% of its filled states, over all its element's atoms, and its marks are the means around their 10% and 90% points. Its count includes its share of the bonds, so a formally empty shell has one too.", "Energies are from the Fermi level, and states are counted down to −12 eV, or −17 for Sc 3d. A shell may have gaps between its marks, so its centre is a mean and needn't be a level. Weight in a distant band can pull a mark far out, and the centre too.", "Densities of states are of both spins, and are converged to about 5%, except beside narrow peaks and in dips. Those at the Fermi level are averaged over about 0.1 eV, so beside a steep edge they take in its tail.", "The rest of the states lies in shells that aren't named, such as most elements' outer s, or in no orbital, as between the atoms. Most metals' empty p shells aren't projected on, so their neighbours' counts and shares take in part of that weight.", "The d shell of Sc is wide enough to take in part of the neighbours' states, so its weight in the filled states and at the Fermi level can be too high."], "values": {"filled_shells": {"Sc 3d": {"electrons_per_atom": 1.8, "centre_eV": -2.24, "lower_mark_eV": -4.5, "upper_mark_eV": -0.3}, "Pd 4d": {"electrons_per_atom": 9.3, "centre_eV": -3.66, "lower_mark_eV": -4.5, "upper_mark_eV": -2.6}}, "states_at_the_fermi_level_per_eV_per_atom": 0.52, "mean_states_per_eV_per_atom_in_ranges_from_the_fermi_level": {"−1.5 to 0 eV": 0.48, "−0.3 to 0 eV": 0.53, "0 to 0.3 eV": 0.58, "0 to 1.5 eV": 1.01}, "shares_at_the_fermi_level_percent": {"Sc 3d": 49, "Pd 4d": 12, "the rest": 39}, "states_at_the_fermi_level_per_eV_per_atom_of_its_element": {"Sc 3d": 0.68, "Pd 4d": 0.16}}, "structure": {"cell": {"a": 3.251, "b": 4.731, "c": 19.712}, "sites": [["Sc", "2a", 0, 0, 0], ["Sc", "4j", 0.5, 0, 0.3824], ["Mg", "4i", 0, 0, 0.228], ["Pd", "2c", 0.5, 0.5, 0], ["Pd", "4j", 0.5, 0, 0.1139]], "relaxed_in": "r²SCAN", "starting_structure": "a calculated one from the Alexandria database"}, "ground_state": {"method": "r²SCAN", "program": "our DFT code", "energy_above_hull_meV_per_atom": 36, "magnetic_order": "none"}, "notes_on_the_results": {"notes": ["Within 1.5 eV of the Fermi level the density of states, per eV and atom and averaged over about 0.1 eV, is highest (1.31) at +1.05 eV. Within 1.5 eV of the Fermi level it is lowest (0.32) at −1.15 eV.", "The remaining notes are on the crystal's structure and ground state.", "Another structure of this formula, one from Alexandria in space group P6_3/mcm, lies 34 meV per atom below the crystal."]}, "run_times": {"this_property": ["Our DFT code, r²SCAN single point with density of states (8 atoms, 11×11×11 k-mesh, 20×20×20 k-mesh for the density of states): 2.2 min on 16 vCPUs (Intel Xeon)."]}}